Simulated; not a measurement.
{"formula": "Ba2Ag4Bi3Sb", "space_group": "P-4m2", "property": "relaxed structure and formation energy", "method": {"name": "r²SCAN+rVV10", "program": "dft"}, "notes": ["A learned potential took the relaxation's first steps, and DFT finished it. No distortion of lower symmetry was looked for, except any that an order of spins or orbitals brings, so the crystal may be unstable against one.", "The values with spin–orbit coupling rest on a further run, with no atom moved. All the others leave it out.", "The hull is built from a list of measured and predicted phases of these elements, in the same method. Most of those were relaxed by a learned potential and then loosely by DFT, which in a few left the potential's cell as it was.", "In our tests the cohesive energies of 22 transition metals missed by 0.4 eV per atom on average, and a compound carries its elements' errors in proportion.", "Without spin–orbit coupling, which lowers free atoms of Tl, Pb, Bi and Po, the cohesive energy is too high.", "The states at the Fermi level are averaged over about 0.1 eV.", "A label such as Ag1 counts that element's sites, in the structure's order.", "The formation energy is relative to bcc Ba, fcc Ag, rhombohedral Bi and rhombohedral Sb.", "Our list of phases has no other structure of this formula, so none was compared."], "structure": {"cell": {"a": 4.89, "c": 11.841}, "sites": [["Ba", "2g", 0, 0.5, 0.2427], ["Ag", "1a", 0, 0, 0], ["Ag", "1b", 0.5, 0.5, 0], ["Ag", "2g", 0, 0.5, 0.6313], ["Bi", "1c", 0.5, 0.5, 0.5], ["Bi", "2g", 0, 0.5, 0.8672], ["Sb", "1d", 0, 0, 0.5]], "relaxed_in": "r²SCAN+rVV10", "before_relaxation": {"source": "a calculated one from the Alexandria database", "space_group": "P-4m2", "cell": {"a": 5.024, "c": 11.788}, "sites": [["Ba", "2g", 0, 0.5, 0.246], ["Ag", "1a", 0, 0, 0], ["Ag", "1b", 0.5, 0.5, 0], ["Ag", "2g", 0, 0.5, 0.6277], ["Bi", "1c", 0.5, 0.5, 0.5], ["Bi", "2g", 0, 0.5, 0.8689], ["Sb", "1d", 0, 0, 0.5]]}}, "values": {"formation_energy_eV_per_atom": -0.481, "energy_above_hull_meV_per_atom": 42, "cohesive_energy_eV_per_atom": 3.24, "band_gap_eV": 0.0, "states_at_fermi_level_per_eV_per_atom": 0.34, "unenhanced_sommerfeld_coefficient_mJ_per_K2_per_mol_of_atoms": 0.8, "density_g_per_cm3": 8.53, "volume_Å3_per_atom": 28.32, "magnetic_order": "none", "formation_energy_with_spin_orbit_eV_per_atom": -0.473, "band_gap_with_spin_orbit_eV": 0.0, "states_at_fermi_level_with_spin_orbit_per_eV_per_atom": 0.33, "dimensions_of_bonding": 3, "is_polar": false, "nearest_neighbours_Å": {"Ag–Bi": 2.79, "Ag–Sb": 2.9, "Ba–Bi": 3.69}, "neighbours": {"Ba": "6 Bi (4 at 3.69 and 2 at 3.91 Å), 8 Ag at 3.77 Å and 2 Sb at 3.91 Å [1 more Bi at 4.45 Å]", "Ag1 and Ag2": "4 Bi at 2.91 Å, 4 Ag at 3.46 Å and 4 Ba at 3.77 Å", "Ag3": "3 Bi (1 at 2.79 and 2 at 2.90 Å), 2 Sb at 2.90 Å and 4 Ba at 3.77 Å", "Bi1": "4 Ag at 2.90 Å, 4 Sb at 3.46 Å and 4 Ba at 3.91 Å [distorted cuboctahedron]", "Bi2": "5 Ag (1 at 2.79 and 4 at 2.91 Å) and 4 Ba at 3.69 Å", "Sb": "4 Ag at 2.90 Å, 4 Bi at 3.46 Å and 4 Ba at 3.91 Å [distorted cuboctahedron]"}, "lowest_mixture_of_other_formulas": [{"formula": "BaAg2BiSb", "space_group": "P4/nmm", "share_of_atoms": 0.5, "formation_energy_eV_per_atom": -0.556, "structure_is_from": "OQMD"}, {"formula": "BaBi2", "space_group": "P2_1/m", "share_of_atoms": 0.3, "formation_energy_eV_per_atom": -0.817, "structure_is_by_analogy": true}, {"formula": "Ag", "share_of_atoms": 0.2}], "energy_above_that_mixture_meV_per_atom": 42}, "notes_on_the_results": {"notes": ["No lower state came from starting with parallel or opposed spins."], "on_the_method": {"known_error": "On compounds with a large volume per atom in our tests, it missed measured formation enthalpies by 0.06 eV per atom and volumes by 1.7% on average. Its competing phases and elements may have used any of our builds. Put on one zero, their energies agreed within 0.13 meV per atom in nine of ten, but about one magnetic run in fifty ended in another state."}}, "run_times": {"relaxation_and_ground_state": ["The learned potential PET-MAD, first guess at the structure, which DFT may not use (10 atoms): 10 s on 4 vCPUs (AMD EPYC).", "r²SCAN+rVV10 single point, 9 runs (10 atoms): from 15 s (128 k-points, light settings) to 31 s (147 k-points, spin-polarised, light settings) on 4 vCPUs (AMD EPYC), summing to 3.6 min.", "r²SCAN+rVV10 single point, 4 runs (spin-polarised, light settings): from 14 s (10 atoms, 147 k-points) to 38 s (20 atoms, 75 k-points) on 16 vCPUs, summing to 90 s.", "r²SCAN+rVV10 relaxation, 2 runs (10 atoms): 15 s (128 k-points, 6 steps) and 17 s (294 k-points, 5 steps) on 16 vCPUs (AMD EPYC).", "r²SCAN+rVV10 single point with band energies (10 atoms, 192 k-points, bands at 102 k-points): 20 s on 16 vCPUs (AMD EPYC).", "r²SCAN+rVV10 single point with density of states (10 atoms, 72 k-points, 576-point k-mesh for the density of states): 15 s on 16 vCPUs (AMD EPYC).", "r²SCAN+rVV10+SOC single point with density of states (10 atoms, 72 k-points, 576-point k-mesh for the density of states): 41 s on 16 vCPUs (AMD EPYC).", "Together these used 68 vCPU-minutes."]}}